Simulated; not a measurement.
{"film": "amorphous In–Ga–Zn oxide (In:Ga:Zn = 1:1:4)", "defect": "an oxygen vacancy", "method": "Plane-wave PAW DFT in VASP 6.6.1, with the potentials In_d, Ga_d_GW, Zn, O and H, at 450 eV, in a periodic amorphous cell of about 72 metal atoms, made self-consistent at the one k-point (¼, ¼, ¼). Each run begins with a rough one in PBEsol, which in a charged cell gives a BRMIX warning, as it starts from neutral atoms. Every run is a single point at a structure that r²SCAN relaxed in our DFT code, in a cell that a learned potential had quenched. A defect's structure is a minimum from a search about one site. It needn't be the lowest there, nor its charge the stable one. The cell has one defect for about 100 O, and a uniform background cancels any charge. Its O are matched to the perfect film's by the least movement, which also names any vacant site, and a distance from the defect is from the nearest of that site and its H. r²SCAN and LAK are meta-GGAs, and HSE06 is a screened hybrid. A shift is a core electron's binding energy, as XPS sees it, less its element's mean in the perfect cell. An initial-state shift has no hole, and is that of the depth of r²SCAN's 1s level, for the metals too. A shift with the hole comes from the cost in total energy of taking an electron from one atom's O 1s, In 3d, Ga 2p or Zn 2p shell and out of the cell, while the valence electrons relax, without spin, and the atoms and the other core electrons are held. That cost less the 1s level's depth is set against its mean over eight O, or two atoms of that metal, drawn at random from the perfect cell, and the difference is added to the initial-state shift. A defect's cell is aligned with the perfect one on the levels of the half of the atoms that lie furthest from the defect. The atoms described are any hydroxyl's O, the nearest metal to any H on metal and, where electrons are trapped, the nearby metal or pair of metals whose spheres gain most s electrons in r²SCAN. Beside an H, those must also match the metals that hold the electrons in our DFT code. If that leaves no O or no metal, the most changed one is added, which is that within 4 Å whose 1s level the defect moves most, up or down. In, Ga and Zn count as bonded to O within 2.65, 2.35 and 2.5 Å, and to H within 2.45, 2.2 and 2.25, and H to O within 1.3.", "film's_making": "The film is modelled by 6 cubic, periodic and stoichiometric cells of 156 atoms, with no surface and no hydrogen of their own. A learned potential cooled each from a melt, at 10 K/ps from 1,900 to 700 K, at no pressure. 2 more of this film's cells were dropped for beginning to crystallise. r²SCAN relaxed the cells to zero pressure, though a cube keeps a shear stress of about 1 GPa, and aged them: it put a vacancy (neutral, and +2) or a proton at each O, or a hydride beside each metal atom, relaxed, undid that and relaxed again, and kept any form that was over 0.04 eV lower with no O–O or metal–metal bond. A wider search can still find lower ones. A sputtered or ALD film isn't made so, and its structure may differ.", "known_errors": "An initial-state shift can have the wrong sign beside a defect: in our first 450 or so defects, r²SCAN's hole added 0.4 to 1.0 eV at a hydroxyl, and took 0.3 to 1.0 eV from a metal with trapped electrons, 0.2 ± 0.1 from a hydride's metal and 0.1 ± 0.2 from an O beside a vacancy. Beside a charged defect that was alone, with no free carriers, the shifts would be roughly 0.2 eV higher for each positive charge and lower for each negative one, which can be 100% of them, and that isn't added. The few drawn atoms leave the zero of the shifts with a hole unsure by about 0.04 eV, or 8% of a shift of 0.5 eV. In five defects' cells, a cutoff of 600 eV or four k-points moved r²SCAN's shifts by at most 0.01 eV, or 2% of their mean size. Between gases, such shifts were within about 5% of those of PySCF with all electrons, though each metal had only two or three gases. No larger cell was tried, and no second code has repeated a film.", "lab_check": "Against hydroxyls' measured O 1s shifts in eight crystalline hydroxides and oxyhydroxides, r²SCAN's were 14% (0.16 eV) off on average, mostly too small, which passes our bar of 25%. LAK's and HSE06's were 12% off. In amorphous InGaZnO₄, ZnGa₂O₄ and ZnAl₂O₄, seven separations of O 1s from a metal's line, less the same in that metal's own oxide, were 92% (0.23 eV) off in r²SCAN, which misses that bar, though the sources themselves scatter by 0.1 to 0.3 eV. The shifts of metal–metal bonds in GaSe and InSe had the right sign and were 33% too small, but are too few for a test. No shift at a vacancy or a hydride was checked.", "series": "XPS shifts: oxygen vacancies in amorphous In–Ga–Zn oxide (In:Ga:Zn = 1:1:4)", "cell": {"name": "cell 3, site 83", "atoms_with_no_defect": "In12 Ga12 Zn48 O84", "side_Å": 12.46, "film's_density_g/cm³": 5.7}, "charge": "0", "metals_about_the_vacant_site_in_the_perfect_film": "InGaZn", "atoms_within_4_Å_of_the_defect_or_described_below,_by_their_numbers_in_this_cell,_xyz_in_Å": "the vacant site: 0.00 0.00 0.00; Ga 15: 0.99 1.05 -0.04; Zn 34: 0.32 -1.48 -0.03; O 90: -1.28 2.01 -0.15; O 100: 0.28 -1.35 -1.97; In 2: -2.73 0.44 0.14; O 122: -2.13 -0.60 1.89; O 114: 0.98 2.08 -1.82; O 87: 2.98 0.74 -0.12; O 135: 1.34 2.64 1.18; O 154: -2.67 -0.33 -1.84; O 125: -1.36 -2.99 0.04; O 98: 1.40 -2.78 1.06; Ga 16: -0.82 2.64 -1.83; Zn 53: -0.53 -0.47 3.43; Zn 28: -1.31 -1.21 -3.15; O 120: -0.31 1.40 3.45; Zn 37: 0.53 0.91 -3.70; Zn 47: -1.18 3.57 1.03; In 9: 2.07 -1.70 -2.85; Zn 60: -2.59 -2.47 1.63; O 136: 2.47 0.92 2.94; O 137: -1.40 1.63 -3.33; Ga 14: 1.20 2.28 3.02", "about_this_form": ["In r²SCAN this form's highest filled level lies 0.3 to 0.7 eV under the conduction edge. "], "atoms": [{"line": "O 1s of atom 137", "is": "the most changed O within 4 Å", "neighbours_(and_how_many_O_each_metal_has)": "Ga at 1.90 Å (4 O), Zn at 2.02 Å (5 O), Zn at 2.07 Å (4 O), Zn at 2.10 Å (5 O)", "from_the_defect_Å": 3.96, "in_the_perfect_film": "Ga at 1.87 Å (4 O), Zn at 2.01 Å (5 O), Zn at 2.02 Å (4 O), Zn at 2.09 Å (4 O)", "moved_from_there_Å": 0.09, "initial-state_shift_in_r²SCAN_eV": -0.06, "of_which_the_change_from_the_perfect_film_eV": -0.48, "shift_with_the_hole_eV": {"r²SCAN": -0.22, "LAK": -0.25, "HSE06": -0.25}}, {"line": "Ga 2p of atom 15", "is": "a metal with a share of the trapped electrons", "neighbours": "O at 2.01, 2.03 and 2.05 Å; nearest metal Zn at 2.62 Å", "from_the_defect_Å": 1.45, "in_the_perfect_film": "O at 1.82, 1.85, 1.91 and 1.92 Å; nearest metal Zn at 2.96 Å", "moved_from_there_Å": 0.41, "s_electrons_gained_in_r²SCAN": 0.16, "initial-state_shift_in_r²SCAN_eV": 0.32, "of_which_the_change_from_the_perfect_film_eV": 0.15, "shift_with_the_hole_eV": {"r²SCAN": -0.38, "LAK": -0.36, "HSE06": -0.47}}, {"line": "Zn 2p of atom 34", "is": "a metal with a share of the trapped electrons", "neighbours": "O at 1.94, 2.02 and 2.26 Å; nearest metal Ga at 2.62 Å", "from_the_defect_Å": 1.51, "in_the_perfect_film": "O at 1.94, 1.95, 1.96 and 2.09 Å; nearest metal In at 3.28 Å", "moved_from_there_Å": 0.47, "s_electrons_gained_in_r²SCAN": 0.05, "initial-state_shift_in_r²SCAN_eV": 0.48, "of_which_the_change_from_the_perfect_film_eV": 0.85, "shift_with_the_hole_eV": {"r²SCAN": -0.04, "LAK": -0.09, "HSE06": -0.1}}], "other_atoms_within_4_Å": {"columns": "the atom (and its neighbours), its distance from the defect in Å, its initial-state shift in r²SCAN, and the change in that from the perfect film, in eV", "rows": ["O 90 (InGaZn) 2.38 0.22 0.14", "O 100 (InZn2, was InZn3) 2.40 -0.62 -0.41", "In 2 (5 O) 2.77 0.12 0.07", "O 122 (InZn3) 2.91 0.23 0.02", "O 114 (Ga2Zn2, was Ga2Zn) 2.93 0.08 -0.10", "O 87 (GaZn3, was GaZn2) 3.07 0.25 0.33", "O 135 (Ga3) 3.19 0.34 -0.33", "O 154 (InZn3) 3.26 -0.07 -0.23", "O 125 (InGaZn2) 3.28 0.35 -0.03", "O 98 (InGaZn2, was GaZn2) 3.29 0.00 0.24", "Ga 16 (4 O) 3.31 -0.05 -0.03", "Zn 53 (4 O) 3.50 0.26 -0.02", "Zn 28 (4 O, was 5 O) 3.62 -0.38 -0.32", "O 120 (GaZn2) 3.73 -0.66 -0.07", "Zn 37 (5 O, was 4 O) 3.84 0.11 -0.28", "Zn 47 (4 O) 3.90 -0.19 -0.11", "In 9 (5 O) 3.91 -0.08 -0.15", "Zn 60 (4 O) 3.93 0.29 0.07", "O 136 (InGaZn) 3.94 -0.20 -0.17", "Ga 14 (4 O) 3.97 -0.12 -0.13"]}, "initial-state_shifts_in_r²SCAN_of_the_cell's_83_O": {"mean_change_from_the_perfect_film_of_the_12_within_4_Å_eV": -0.09, "greatest_eV": {"here": 0.83, "at_the_same_sites_in_the_perfect_film": 0.78}, "number_over_+0.8_eV": {"here": 1, "at_the_same_sites_in_the_perfect_film": 0}}, "mean_seconds_for_one_hole_on_16_vCPUs,_with_the_last_two_starting_from_r²SCAN's_orbitals": {"the start in PBEsol": 238, "r²SCAN": 362, "LAK": 380, "HSE06": 2488}, "run_times": ["r²SCAN ground state, with core levels and field gradients, in VASP, 2 runs (155 to 156 atoms): 368 to 456 s each on 16 vCPUs (AMD EPYC).", "single points with a core hole in r²SCAN, then LAK, then HSE06, in VASP, 3 runs (155 atoms): 3,166 to 3,804 s each on 16 vCPUs (AMD EPYC, Intel Xeon).", "LAK ground state, with core levels and field gradients, in VASP (155 atoms): 615 s on 16 vCPUs (Intel Xeon).", "HSE06 ground state, with core levels and field gradients, in VASP (155 atoms): 2,552 s on 16 vCPUs (Intel Xeon)."]}